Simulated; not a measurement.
{"formula": "K2PbNpO6", "space_group": "Fm-3m", "property": "effective masses", "method": {"name": "r²SCAN without spin–orbit coupling or phonons, as the bare bands' conductivity masses, averaged over each edge's carriers at 300 K", "program": "The DFT code and BoltzTraP2 26.3.1"}, "notes": ["The distance to the next band is the least at one k-point, among the states within 0.1 eV of the edge.", "The masses are averaged over magnetic domains.", "The moments are held in their order, which a real crystal may have lost at 300 K. Another order, even of nearly the same energy, can halve or double a heavy mass.", "Values are capped at 50 mₑ. A heavier mass is only rough, and the interpolation's noise can make it far too light.", "In reality an actinide's 5f bands are much changed by spin–orbit coupling and by correlation, which are left out, so the figures for any edge that is made of them are only a rough guide.", "The remaining notes are on the crystal's structure and ground state.", "A partly filled 5f shell has several states in r²SCAN, and a calculation can end in one that is up to 0.1 eV per atom above the lowest, with another gap and another ranking of the magnetic orders.", "The ground state's moments on neptunium are the spins alone, without the orbital moments that spin–orbit coupling brings. The real moments on neptunium, and their order, may be quite different, or they may vanish.", "r²SCAN puts the filled 5f levels of neptunium too high and the empty ones too low, so the real gap may be much wider than r²SCAN's, as it was by 1.5 to 2 eV in our tests of three dioxides.", "With spin–orbit coupling a gap in r²SCAN is usually too narrow, so it needn't be nearer the real one than the gap without.", "r²SCAN can choose the wrong magnetic order, or give one to a crystal that really has none."], "caution": "Some of these results are doubtful; see the notes after them.", "structure": {"cell": {"a": 8.445}, "sites": [["K", "8c", 0.25, 0.25, 0.25], ["Pb", "4a", 0, 0, 0], ["Np", "4b", 0.5, 0.5, 0.5], ["O", "24e", 0.2569, 0, 0]], "relaxed_in": "r²SCAN", "starting_structure": "a calculated one from the Alexandria database"}, "values": {"electron_mass_mₑ": 1.7, "electron_density_of_states_mass_mₑ": 4.5, "effective_density_of_conduction_states_at_300_K_per_cm3": 2.4e+20, "distance_to_the_next_conduction_band_of_its_spin_eV": 0.13, "hole_mass_mₑ": "over 50", "hole_density_of_states_mass_mₑ": 38, "effective_density_of_valence_states_at_300_K_per_cm3": 6e+21, "distance_to_the_next_valence_band_of_its_spin_eV": 0.36}, "ground_state": {"method": "r²SCAN", "program": "dft", "energy_above_hull_meV_per_atom": 4, "magnetic_order": "antiferromagnetic"}, "notes_on_the_results": {"notes": ["Holes: 9800 mₑ in all directions. Their density-of-states mass, with all bands and valleys, is 38.5 mₑ. At the edge's own wavevector, the next band of its spin lies 0.72 eV lower. Among the states within 0.1 eV of the edge, that vertical distance falls to about 0.36 eV.", "The gap of these bands, 1.38 eV, is well under HSE06's, 2.62, so their edges may be other states than the real ones, or have other shapes.", "The magnetic cell is twice as large as the crystal's primitive cell. That folds the bands, so the next band can be the same one, brought from another wavevector."], "on_the_method": {"known_error": "We have no test on magnets or on bands as narrow as its holes', whose masses depend strongly on the functional, and whose real carriers often hop as small polarons."}}, "run_times": {"this_property": ["r²SCAN single point with band energies, 6 runs (20 atoms, 216 k-points, spin-polarised): from 33 s (bands at 30 k-points) to 85 s (bands at 320 k-points) on 16 vCPUs (Intel Xeon), summing to 6.3 min.", "BoltzTraP2, band interpolation and Boltzmann transport (20 atoms, 12 bands, 393 irreducible k-points): 6 s on 4 vCPUs (Intel Xeon).", "Together these used 1.7 vCPU-hours."]}}